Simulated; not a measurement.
{"formula": "Cs3Bi(PO4)2", "space_group": "P-3m1", "property": "refractive index and optical absorption", "method": {"name": "r²SCAN with spin–orbit coupling, by independent particles, with the shift that would give HSE06's gap without the coupling, and without excitons, local fields or phonons", "program": "dft", "known_error": "In our tests it missed 15 measured gaps of compounds of Tl, Pb or Bi by 0.4 eV on average, mostly too low, and eight refractive indices were 4% too high."}, "notes": ["Each transition is smeared by 0.1 eV, which limits how well an onset is placed.", "The remaining notes are on the crystal's structure and ground state.", "With spin–orbit coupling a gap in r²SCAN is usually too narrow, so it needn't be nearer the real one than the gap without."], "structure": {"cell": {"a": 5.862, "c": 8.64}, "sites": [["Cs", "1a", 0, 0, 0], ["Cs", "2d", "1/3", "2/3", 0.2316], ["Bi", "1b", 0, 0, 0.5], ["P", "2d", "1/3", "2/3", 0.7167], ["O", "2d", "1/3", "2/3", 0.893], ["O", "6i", 0.1888, 0.8112, 0.6571]], "relaxed_in": "r²SCAN", "starting_structure": "a calculated one, made by putting other elements into a structure from the Materials Project or the Crystallography Open Database and relaxing it with the learned potential PET-OMat"}, "values": {"refractive_index_at_long_wavelengths": 1.76, "electronic_permittivity": 3.09, "refractive_index_at_589_nm": 1.79, "refractive_index_at_589_nm_by_polarisation": {"across c": 1.79, "along c": 1.78}, "birefringence_at_long_wavelengths": 0.012, "birefringence_at_589_nm": 0.011, "abbe_number": 37, "onset_of_direct_absorption_at_1_per_μm_eV": 4.57, "onset_above_band_gap_eV": 0.26, "onset_of_direct_absorption_at_10_per_μm_eV": 5.0, "direct_absorption_at_589_nm_per_μm": 0, "efficiency_of_an_ideal_solar_cell_0.5_μm_thick_by_direct_absorption_percent": 0.0}, "ground_state": {"method": "r²SCAN", "program": "dft", "energy_above_hull_meV_per_atom": 17, "magnetic_order": "none"}, "notes_on_the_results": {"notes": ["Every transition is moved up by 0.98 eV, which without the coupling would make the least direct gap 5.29 eV, as in HSE06. The coupling narrows r²SCAN's least direct gap by 0.80 eV, to 3.51 eV, which the shift makes 4.49 eV. It narrows r²SCAN's band gap by 0.81 eV, and the same change turns the 5.11 eV in HSE06 into 4.31 eV.", "Some polarisation reaches 1 per μm at 4.51 eV, and at 4.72 eV all of them do, a spread of 0.22 eV. By axis, it is first reached at 4.72 eV across c and 4.51 eV along c.", "Up to 11 eV, the mean ε₂, smoothed by 0.1 eV, has 5 peaks, of which the lowest in energy and the most prominent are 2.2 at 5.2 eV, 2.4 at 6.9 eV, 2.5 at 8.5 eV and 2.6 at 10.8 eV.", "Without the coupling, by the same functional and shift, absorption would reach 1 per μm at 5.88 eV, which is 0.77 eV above its band gap of 5.11 eV; the spread between polarisations would be 0.25 eV; the index at 589 nm would be 1.76; the Abbe number would be 46.0; a film's efficiency would be 0.0%.", "The remaining notes are on the crystal's structure and ground state.", "The crystal lies 17 meV per atom above another structure of this formula, one built by analogy with a form of Cs₃GdP₂O₈, in space group P2_1.", "Without spin–orbit coupling, a wide gap in r²SCAN of an oxide of Bi is typically within about 10% of the measured edge of absorption."]}, "run_times": {"this_property": ["HSE06 single point with band energies (14 atoms, 36 k-points, bands at 4 k-points): 16 s on 16 vCPUs (AMD EPYC).", "r²SCAN+SOC single point with band energies (14 atoms, 36 k-points, with a search for the band edges over many further k-points): 9 s on 16 vCPUs (AMD EPYC).", "r²SCAN+SOC single point with independent-particle optics (14 atoms, 100 k-points, 6,400-point k-mesh for the optics, 202 bands): 7.9 min on 16 vCPUs (AMD EPYC).", "r²SCAN single point with independent-particle optics (14 atoms, 100 k-points, 6,400-point k-mesh for the optics, 101 bands): 1.8 min on 16 vCPUs (Intel Xeon).", "r²SCAN single point with independent-particle optics (14 atoms, 100 k-points, 101 bands, k·p interpolation between the k-points): 28 s on 4 vCPUs (AMD EPYC).", "Together these used 2.7 vCPU-hours."]}}